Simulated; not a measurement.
{"material": "amorphous AlN", "defect": "Fe in place of Al", "method": "These results are calculated by density functional theory, in the hybrid HSE06 unless a key names another functional. The film is modelled by 6 periodic cells, with no surface, which were chosen from 12 for a low energy and a wide gap. First the learned potential PET-MAD-S 1.6 quenched them from the melt at about 100 K/ps, with springs to keep hot anions from pairing. r²SCAN then aged each by keeping whichever of over 100 local disturbances lowered it, and r²SCAN+rVV10 relaxed it to zero stress. Plain r²SCAN then relaxed its atoms once more. Each site is a random Al atom of a cell. The film only relaxes about the defect, and isn't melted or annealed with it, so an impurity that was there during growth may be bonded otherwise. Our plane-wave PAW DFT code relaxed each charge at fixed volume and spin, first in r²SCAN (500 eV) from distorted starts and from the neighbouring charges' structures, and then in HSE06 (450 eV) from the best of those, at the k-point (¼, ¼, ¼), with Γ too for the band edges. Spin–orbit coupling and zero-point motion are left out. Charged cells have Kumagai and Oba's correction, and vertical levels that of Gake et al., both in our own code, with the film's dielectric constants from perturbation theory in r²SCAN, at Γ in one to three of its cells.", "known_error": "In our tests, mostly on vacancies, H and main-group guests in oxides and nitrides, a site's thermodynamic level in HSE06 moved by 0.05 eV in VASP at the same structures (root mean square), by 0.2 in a cell four times as large, and by 0.2 with 60% more starts, which moved a mean of six sites by 0.1. Most hardly moved, and a few by 1 eV or more. Those starts moved HSE06's vertical levels by 0.4 eV, and formation energies in both HSE06 and r²SCAN by 0.2, apart from two sites in Si₃N₄. Where we compared them, HSE06's gaps of such cells lay from about 1.5 eV under measured ones (SiO₂ and AlN) to about 1 over (Nb₂O₅), so whether a level near an edge is in a real film's gap isn't settled.", "check_against_measurements": "We found no measured level of an identified defect in an amorphous nitride. In HSE06, eleven vertical levels in amorphous oxides were 0.9 eV from measured absorption, photoemission and detrapping energies (root mean square), which misses our bar of 0.6, though an absorption also has the attraction that these leave out. The error in a change was 1.2 eV, against 2.1 for predicting none. HSE06's thermodynamic levels in two silicate glasses failed against redox potentials in melts: under 80% of pairs were in order, and changes were worse than predicting none. A melt compensates each charge and these cells don't, and the errors follow the defect's charge, by about 1 eV for each unit.", "definitions": "A level is the Fermi level at which two relaxed charges are equal in energy, whatever barrier lies between them. A vertical level keeps the atoms of its first charge, and has no attraction between electron and hole. Each method's edges are its own highest filled and lowest empty levels of the same cell with nothing added. They can be tail states, and they and the film's own traps can lie on the miscoordinated atoms that a fast quench leaves. U is the level at which a charge gains an electron less that at which it loses one. It is given only at sites where every carrier is on or beside the defect, and the spin on the Fe changes in both steps with no bond between anions made or broken, so its mean needn't be the difference of the mean levels. A carrier counts as spread if under about half of it lies in a sphere of 15 atoms' volume. So small a cell can't hold a shallow, hydrogen-like state. A state with no unpaired electron is spin-restricted. Each method has its own state of each charge, which is the lowest that it found, except that one with a spread carrier has to be 0.7 eV lower to count, and one with a carrier trapped elsewhere 0.5 eV. Charges that weren't tried can be lower, as the film itself can trap further carriers. A bond is any contact within 0.45 Å of the covalent radii's sum that no third atom bridges at over 80°. Formation energies have the Fermi level at the method's own valence edge, and exchange atoms with bcc Fe and fcc Al. They leave out what the glass itself gained, where undoing the defect shows a gain. If the Fe held all the change, its formal valence would be the charge plus 3. An atom's spin or share is that in its Voronoi cell.", "charges_tried": ["+1", "0", "−1", "−2"], "site": "5 of 6", "place_angstrom": [0.63, 9.84, 2.33], "bonds_of_the_Al_that_was_there_in_r2scan": "N at 1.90, N at 1.91, N at 1.93, N at 1.93 Å", "the_host_cells_atoms_by_number_of_bonds_in_r2scan": {"Al": {"3": 2, "4": 50, "5": 2}, "N": {"3": 3, "4": 48, "5": 3}}, "structure_before_relaxing_made_from_the_r2scan_host": {"lattice_angstrom": [[10.479, -0.015, 0.032], [-0.015, 10.631, 0.062], [0.032, 0.062, 10.522]], "positions_angstrom": {"Al1": [3.15, 1.69, 5.89], "Al2": [1.75, 6.84, 5.74], "Al3": [10.29, 4.78, 3.6], "Al4": [6.52, 10.63, 10.24], "Al5": [8.08, 7.09, 2.48], "Al6": [2.25, 2.77, 8.8], "Al7": [0.48, 4.71, 6.62], "Al8": [5.97, 8.87, 3.47], "Al9": [9.98, 8.97, 7.02], "Al10": [8.47, 1.55, 9.95], "Al11": [3.83, 9.45, 5.52], "Al12": [2.97, 8.74, 2.9], "Al13": [4.85, 1.46, 7.86], "Al14": [4.55, 6.6, 1.9], "Al15": [8.0, 0.51, 7.07], "Al16": [7.97, 5.59, 5.41], "Al17": [8.32, 9.63, 1.28], "Al18": [9.01, 6.24, 8.34], "Al19": [2.17, 10.35, 8.19], "Al20": [5.87, 0.84, 5.16], "Al21": [10.29, 8.22, 10.36], "Al22": [2.81, 4.69, 3.76], "Al23": [1.4, 5.69, 9.27], "Al24": [7.61, 2.98, 6.95], "Al25": [4.69, 9.55, 8.3], "Al26": [9.5, 5.53, 0.59], "Al27": [3.67, 4.59, 6.86], "Al28": [9.61, 3.19, 1.52], "Al29": [6.46, 1.45, 2.33], "Al30": [1.29, 6.65, 1.68], "Al31": [5.45, 3.51, 4.5], "Al32": [6.77, 8.62, 6.18], "Al33": [7.8, 8.93, 8.92], "Al34": [0.27, 1.67, 6.6], "Al35": [8.44, 10.18, 4.32], "Al36": [1.11, 10.14, 5.19], "Al37": [10.3, 7.6, 4.13], "Al38": [8.29, 2.49, 4.54], "Al39": [2.15, 4.25, 1.29], "Al40": [4.29, 5.2, 9.83], "Al41": [3.2, 1.28, 3.08], "Al42": [3.3, 7.14, 7.7], "Al43": [6.4, 7.1, 0.09], "Al44": [0.46, 1.57, 3.57], "Al45": [6.67, 4.56, 1.71], "Al46": [0.76, 0.87, 0.32], "Al47": [4.6, 3.0, 1.59], "Al48": [9.87, 3.48, 9.01], "Al49": [4.78, 6.69, 4.98], "Al50": [6.12, 6.61, 7.74], "Al51": [3.08, 8.1, 10.41], "Al52": [7.17, 4.3, 9.81], "Al53": [3.65, 0.27, 0.32], "N54": [0.52, 8.19, 5.66], "N55": [8.35, 9.56, 6.15], "N56": [5.46, 4.02, 0.19], "N57": [6.38, 1.46, 6.85], "N58": [1.44, 0.96, 2.08], "N59": [7.03, 8.83, 0.12], "N60": [2.55, 4.32, 9.96], "N61": [4.51, 6.86, 0.05], "N62": [4.45, 1.88, 4.63], "N63": [1.21, 5.18, 4.79], "N64": [0.7, 3.12, 7.72], "N65": [4.61, 1.12, 1.71], "N66": [10.1, 2.3, 10.51], "N67": [3.46, 7.63, 5.92], "N68": [1.12, 8.05, 2.85], "N69": [10.17, 9.85, 0.72], "N70": [7.52, 0.82, 0.94], "N71": [9.23, 7.23, 1.07], "N72": [8.23, 4.23, 0.87], "N73": [10.2, 10.42, 3.93], "N74": [2.76, 10.07, 4.18], "N75": [8.03, 3.07, 8.78], "N76": [2.99, 3.21, 2.56], "N77": [7.16, 3.85, 5.32], "N78": [7.3, 1.01, 3.95], "N79": [6.04, 3.28, 2.76], "N80": [4.96, 0.36, 9.4], "N81": [1.91, 5.82, 7.39], "N82": [6.17, 8.52, 7.93], "N83": [3.09, 8.7, 8.66], "N84": [1.46, 1.66, 5.15], "N85": [6.47, 6.35, 1.88], "N86": [8.98, 1.88, 6.21], "N87": [9.02, 6.21, 3.88], "N88": [6.53, 6.78, 5.82], "N89": [3.71, 0.08, 6.93], "N90": [3.1, 9.31, 1.16], "N91": [3.58, 2.82, 7.44], "N92": [2.9, 5.79, 2.19], "N93": [2.22, 0.99, 9.6], "N94": [9.24, 5.37, 6.74], "N95": [5.63, 9.62, 5.1], "N96": [1.43, 7.2, 10.4], "N97": [7.24, 6.08, 9.14], "N98": [9.44, 8.08, 8.59], "N99": [7.76, 8.91, 3.01], "N100": [4.2, 4.88, 5.02], "N101": [8.02, 0.14, 8.86], "N102": [0.66, 10.47, 7.12], "N103": [4.56, 7.74, 3.34], "N104": [0.38, 4.84, 1.72], "N105": [4.53, 5.74, 8.02], "N106": [10.12, 5.24, 9.42], "N107": [9.69, 2.97, 3.39], "Fe108": [0.63, 9.84, 2.33]}}, "gap_in_hse06_ev": 3.39, "gap_in_r2scan_ev": 2.66, "levels": [{"charges": "+1/0", "above_valence_edge_in_hse06_ev": 1.04, "below_conduction_edge_in_hse06_ev": 2.35, "above_valence_edge_in_r2scan_ev": 0.89}, {"charges": "0/−1", "above_valence_edge_in_hse06_ev": 2.33, "below_conduction_edge_in_hse06_ev": 1.05, "above_valence_edge_in_r2scan_ev": 1.94}, {"charges": "−1/−2", "above_valence_edge_in_hse06_ev": 3.6, "below_conduction_edge_in_hse06_ev": -0.21, "above_valence_edge_in_r2scan_ev": 2.82, "notes_on_hse06": ["Here it lies above the conduction edge, so charge −2 is at best metastable."]}], "vertical_levels": [{"from_charge": "+1", "to_charge": "0", "above_valence_edge_in_hse06_ev": 1.74, "below_conduction_edge_in_hse06_ev": 1.65}, {"from_charge": "0", "to_charge": "+1", "above_valence_edge_in_hse06_ev": 0.4, "below_conduction_edge_in_hse06_ev": 2.99}, {"from_charge": "0", "to_charge": "−1", "above_valence_edge_in_hse06_ev": 3.11, "below_conduction_edge_in_hse06_ev": 0.28}, {"from_charge": "−1", "to_charge": "0", "above_valence_edge_in_hse06_ev": 1.54, "below_conduction_edge_in_hse06_ev": 1.85}, {"from_charge": "−2", "to_charge": "−1", "above_valence_edge_in_hse06_ev": 2.53, "below_conduction_edge_in_hse06_ev": 0.86}], "u_by_charge_in_hse06_ev": {"0": 1.29, "−1": 1.27}, "states_in_hse06": [{"charge": "+1", "unpaired_electrons": 4, "carriers": "on or beside the defect", "lowest_of_the_charges_tried_at_fermi_levels": "below 1.04 eV", "formation_energy_in_r2scan_ev": 2.32, "correction_included_in_hse06_ev": 0.27, "bonds_of_the_added_Fe": "N at 1.93, N at 1.96, N at 2.00, N at 2.00, N at 2.39 Å", "atoms_with_most_spin": [{"atom": "Fe108", "spin": 3.77}, {"atom": "N58", "spin": -0.24, "from_the_added_atom_angstrom": 1.9, "bonds": "Al at 1.91, Fe at 1.93, Al at 1.94, Al at 2.19 Å"}, {"atom": "N69", "spin": 0.19, "from_the_added_atom_angstrom": 2.0, "bonds": "Al at 1.92, Al at 1.94, Fe at 1.96, Al at 1.97 Å"}], "other_minima": [{"uncorrected_energy_over_this_in_hse06_ev": 0.25, "unpaired_electrons": 4}, {"uncorrected_energy_over_this_in_hse06_ev": 0.61, "unpaired_electrons": 2}], "unpaired_electrons_tried_in_either_method": [0, 2, 4], "starts": {"HSE06": 3, "r²SCAN": 11}, "largest_force_ev_per_angstrom": 0.024, "relaxed_positions_of_atoms_that_moved_over_0.15_angstrom": {"N90": [2.91, 9.36, 1.21], "Fe108": [0.81, 9.83, 2.26]}}, {"charge": "0", "unpaired_electrons": 5, "carriers": "on or beside the defect", "lowest_of_the_charges_tried_at_fermi_levels": "above 1.04 eV and below 2.33 eV", "formation_energy_in_r2scan_ev": 3.2, "bonds_of_the_added_Fe": "N at 1.96, N at 2.01, N at 2.02, N at 2.04 Å", "atoms_with_most_spin": [{"atom": "Fe108", "spin": 4.06}, {"atom": "N58", "spin": 0.2, "from_the_added_atom_angstrom": 2.0, "bonds": "Al at 1.88, Al at 1.89, Fe at 2.02, Al at 2.06 Å"}, {"atom": "N69", "spin": 0.18, "from_the_added_atom_angstrom": 2.0, "bonds": "Al at 1.91, Al at 1.95, Fe at 1.96, Al at 1.97 Å"}, {"atom": "N73", "spin": 0.16, "from_the_added_atom_angstrom": 2.0, "bonds": "Al at 1.82, Al at 1.91, Al at 1.92, Fe at 2.01 Å"}], "other_minima": [{"uncorrected_energy_over_this_in_hse06_ev": 0.35, "unpaired_electrons": 3}], "unpaired_electrons_tried_in_either_method": [1, 3, 5], "starts": {"HSE06": 2, "r²SCAN": 14}, "largest_force_ev_per_angstrom": 0.029}, {"charge": "−1", "unpaired_electrons": 4, "carriers": "on or beside the defect", "lowest_of_the_charges_tried_at_fermi_levels": "above 2.33 eV", "formation_energy_in_r2scan_ev": 5.14, "correction_included_in_hse06_ev": 0.09, "bonds_of_the_added_Fe": "N at 2.02, N at 2.05, N at 2.05, N at 2.14 Å", "atoms_with_most_spin": [{"atom": "Fe108", "spin": 3.57}], "unpaired_electrons_tried_in_either_method": [0, 2, 4], "starts": {"HSE06": 1, "r²SCAN": 13}, "largest_force_ev_per_angstrom": 0.028, "relaxed_positions_of_atoms_that_moved_over_0.15_angstrom": {"N68": [1.16, 7.92, 2.93], "N69": [10.12, 9.88, 0.52], "N73": [10.17, 10.52, 4.07], "Fe108": [0.49, 9.77, 2.34]}}, {"charge": "−2", "unpaired_electrons": 3, "carriers": "on or beside the defect", "formation_energy_in_r2scan_ev": 7.96, "correction_included_in_hse06_ev": 0.52, "bonds_of_the_added_Fe": "N at 1.99, N at 2.06, N at 2.11, N at 2.38, Al at 2.55 Å", "atoms_with_most_spin": [{"atom": "Fe108", "spin": 3.32}, {"atom": "Al37", "spin": -0.24, "from_the_added_atom_angstrom": 2.5, "bonds": "N at 1.84, N at 1.84, N at 1.95, Fe at 2.55 Å"}], "other_minima": [{"uncorrected_energy_over_this_in_hse06_ev": -0.28, "unpaired_electrons": 5, "carriers": "some trapped elsewhere in the film"}, {"uncorrected_energy_over_this_in_hse06_ev": 0.54, "unpaired_electrons": 1, "carriers": "some trapped elsewhere in the film"}], "unpaired_electrons_tried_in_either_method": [1, 3, 5], "starts": {"HSE06": 3, "r²SCAN": 16}, "largest_force_ev_per_angstrom": 0.019, "relaxed_positions_of_atoms_that_moved_over_0.15_angstrom": {"N68": [1.24, 7.87, 2.94], "N69": [10.11, 9.87, 0.54], "N73": [10.15, 10.64, 4.11], "N99": [7.61, 8.96, 2.97], "Fe108": [0.24, 9.66, 2.46]}}]}